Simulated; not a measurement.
{"formula": "SrCu2SiS4", "space_group": "I222", "property": "refractive index and optical absorption", "method": {"name": "r²SCAN by independent particles, moved to HSE06's gap, without excitons, local fields, phonons or spin–orbit coupling", "program": "dft", "known_error": "In our tests on 54 crystals with direct gaps over 1.2 eV, it missed the refractive index measured below the gap by 3% on average, while Abbe numbers were about a quarter too high, and absorption near the edge was often only half the measured."}, "notes": ["The onsets share the error of HSE06's gap. In our tests on 80 compounds of Cu or Ag, HSE06 missed the measured gap by 0.35 eV on average, and was usually too narrow.", "Coordinates of k are in the reciprocal axes of the conventional cell.", "The remaining notes are on the crystal's structure and ground state.", "r²SCAN puts Cu's and Ag's filled d levels too high, so such a compound's gap is typically 0.6 to 1.1 eV too narrow, and can close."], "caution": "Some of these results are doubtful; see the notes after them.", "structure": {"cell": {"a": 6.17, "b": 6.789, "c": 7.741}, "sites": [["Sr", "2a", 0, 0, 0], ["Cu", "4j", 0, 0.5, 0.179], ["Si", "2c", 0, 0, 0.5], ["S", "8k", 0.2008, 0.1801, 0.34]], "relaxed_in": "r²SCAN", "starting_structure": "a calculated one from the Alexandria database"}, "values": {"refractive_index_at_long_wavelengths": 2.41, "electronic_permittivity": 5.81, "refractive_index_at_589_nm": 2.56, "refractive_index_at_589_nm_by_polarisation": {"along a": 2.6, "along b": 2.57, "along c": 2.51}, "birefringence_at_long_wavelengths": 0.096, "birefringence_at_589_nm": 0.088, "abbe_number": null, "onset_of_direct_absorption_at_1_per_μm_eV": 2.8, "onset_above_band_gap_eV": 0.9, "onset_of_direct_absorption_at_10_per_μm_eV": 3.41, "direct_absorption_at_589_nm_per_μm": 0.35, "efficiency_of_an_ideal_solar_cell_0.5_μm_thick_by_direct_absorption_percent": 10.9}, "ground_state": {"method": "r²SCAN", "program": "dft", "energy_above_hull_meV_per_atom": 39, "magnetic_order": "none"}, "notes_on_the_results": {"notes": ["Every transition is moved up by 0.78 eV, which makes the least direct gap 1.90 eV, as in HSE06. That is also its band gap.", "The transition across r²SCAN's least direct gap, at the zone-boundary point k = (0, 0, 1), is weak: its Kane energy 2|p|²/m is 0.20 eV, as a mean over polarisations (0.00 along a, 0.00 along b and 0.59 along c). The first transition at that point whose mean Kane energy is 1 eV or more lies 1.10 eV higher.", "Direct absorption that is under 1 per μm, but can still matter in a thick piece, begins at the least direct gap of 1.90 eV.", "Some polarisation reaches 1 per μm at 2.09 eV, and at 3.00 eV all of them do, a spread of 0.91 eV. By axis, it is first reached at 2.78 eV along a, 3.00 eV along b and 2.09 eV along c.", "Up to 9 eV, the mean ε₂, smoothed by 0.1 eV, has peaks of 6.7 at 4.8 eV and 8.9 at 7.4 eV.", "Light of 589 nm lies above the direct gap, so the index there is the real part of a complex one, which we haven't tested and which can change fast with the wavelength. The mean index rises by 0.1143 from 656 to 486 nm, for an Abbe number of 13.7, which doesn't count, since the crystal absorbs at or near those wavelengths.", "Sunlight (AM1.5G) offers 16.9 mA/cm² above the band gap of 1.90 eV, of which a film 500 nm thick on a mirror, with no reflection at its front, absorbs 7.5. With only the radiative loss of a perfect absorber with that gap, a film's efficiency would be 10.9%."]}, "run_times": {"this_property": ["HSE06 single point with band energies (8 atoms, 108 k-points, bands at 2 k-points): 21 s on 16 vCPUs (AMD EPYC).", "r²SCAN single point with independent-particle optics (8 atoms, 108 k-points, 75 bands, k·p interpolation between the k-points): 43 s on 4 vCPUs (AMD EPYC).", "r²SCAN single point with independent-particle optics (8 atoms, 108 k-points, 1 k-point for the optics, 17 empty bands): 17 s on 4 vCPUs (AMD EPYC).", "Together these used 9.6 vCPU-minutes."]}}